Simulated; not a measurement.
{"formula": "Ba2CuZrTe5", "space_group": "Cmc2_1", "property": "plasma frequency and Fermi velocity", "method": {"name": "r²SCAN+rVV10", "program": "The DFT code and BoltzTraP2 26.3.1", "known_error": "In our tests on 28 metals, its plasma frequencies missed the measured ones by 13% in the median and were mostly too high, most of all in the magnets Fe and FeSn, at 1.7 and 2.6 times the measured."}, "notes": ["BoltzTraP2 interpolated the bands from 504 irreducible k-points. The sums over the Fermi surface are at 300 K, without spin–orbit coupling. The plasma frequency is Drude's, unscreened. All electrons are taken to have one mean free path λ, which isn't calculated. Correlations that make electrons heavier are left out."], "values": {"plasma_frequency_eV": 1.54, "rms_fermi_velocity_1e5_m_per_s": 2.75, "resistivity_times_mean_free_path_1e-16_ohm_m2": 60.0, "lowest_plasma_frequency_eV": 0.93, "highest_plasma_frequency_eV": 2.12, "resistivity_times_mean_free_path_along_best_axis_1e-16_ohm_m2": 34.1, "resistivity_times_mean_free_path_along_worst_axis_1e-16_ohm_m2": 161}, "structure": {"cell": {"a": 4.362, "b": 19.801, "c": 13.642}, "sites": [["Ba", "4a", 0, 0.1199, 0], ["Ba", "4a", 0, 0.1229, 0.3658], ["Cu", "4a", 0, 0.4273, 0.0995], ["Zr", "4a", 0, 0.1891, 0.6874], ["Te", "4a", 0, 0.0433, 0.6949], ["Te", "4a", 0, 0.3023, 0.3315], ["Te", "4a", 0, 0.3017, 0.0411], ["Te", "4a", 0, 0.3377, 0.6831], ["Te", "4a", 0, 0.4971, 0.9396]], "relaxed_in": "r²SCAN+rVV10", "starting_structure": "a calculated one from the Alexandria database"}, "ground_state": {"method": "r²SCAN+rVV10", "program": "dft", "energy_above_hull_meV_per_atom": 54, "magnetic_order": "none"}, "notes_on_the_results": {"notes": ["The plasma frequency is 2.12 eV along a, 1.32 along c and 0.93 along b, with a root mean square of 1.54. On their own k-mesh, these sums have 0.39 states per eV and atom at the Fermi level.", "The resistivity times λ is 34.1 × 10⁻¹⁶ Ω m² along a, 69.2 along c and 161 along b, with a harmonic mean of 60.0."]}, "run_times": {"this_property": ["r²SCAN+rVV10 single point with band energies, 7 runs (18 atoms, 80 k-points): from 44 s (bands at 34 k-points) to 6.1 min (bands at 320 k-points) on 16 vCPUs (Intel Xeon), summing to 20 min.", "BoltzTraP2, band interpolation and Boltzmann transport, 4 runs (18 atoms, 9 bands): from 2 s (34 irreducible k-points) to 4 s (504 irreducible k-points) on 4 vCPUs (AMD EPYC), summing to 11 s.", "Together these used 5.5 vCPU-hours."]}}